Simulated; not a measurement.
{"formula": "La2Ni2Si", "space_group": "Immm", "property": "electric field gradients and quadrupole couplings", "method": {"name": "r²SCAN", "program": "our DFT code", "known_error": "In our tests on 74 crystals, 83 quadrupole couplings of various elements lay typically 10% from the measured ones, and within 25% four times in five, though small ones can be far off."}, "notes": ["The gradients are for atoms at rest. Vzz is the tensor's principal value of largest size. A coupling is the size of eQVzz/h, for the isotope's tabulated quadrupole moment Q (Stone, IAEA, INDC(NDS)-0833, 2021).", "The gradient at Ni is less sure than the known error says. In our repeats of gradients over 0.3 × 10²¹ V/m² that passed our other checks, our DFT code's and VASP's sizes differed by over a quarter at 17 of 48 sites of Ni and 12 of 44 of Ir, against 4% of all others."], "caution": "Some of these results are doubtful; see the notes after them.", "structure": {"cell": {"a": 4.122, "b": 5.342, "c": 9.081}, "sites": [["La", "4i", 0, 0, 0.312], ["Ni", "4g", 0, 0.2378, 0], ["Si", "2b", 0, 0.5, 0.5]], "relaxed_in": "r²SCAN", "starting_structure": "a calculated one from the Alexandria database"}, "values": {"sites": {"La": {"Vzz_1e21_V_per_m2": 8.5, "asymmetry": 0.82, "Vzz_axis": "along b", "isotope": "139La", "quadrupole_coupling_size_MHz": 42.3, "highest_NQR_line_MHz": 8.41}, "Ni": {"Vzz_1e21_V_per_m2": 4.91, "asymmetry": 0.14, "isotope": "61Ni", "quadrupole_coupling_size_MHz": 19.2, "highest_NQR_line_MHz": 9.65}, "Si": {"Vzz_1e21_V_per_m2": 0.79, "asymmetry": 0.95}}}, "ground_state": {"method": "r²SCAN", "program": "our DFT code", "energy_above_hull_meV_per_atom": 48, "magnetic_order": "none"}, "notes_on_the_results": {"notes": ["At Ni and Si, a coarser mesh of k-points may change the gradient by up to a quarter, or by 0.04 × 10²¹ V/m² where it is small.", "Where the asymmetry is near 1, Vzz's sign and axis say little."]}, "run_times": {"this_property": ["Our DFT code, r²SCAN single point with electric field gradients (5 atoms, 4,000 k-points): 16 s on 16 vCPUs (AMD EPYC).", "Our DFT code, r²SCAN single point with electric field gradients (5 atoms, 1,920 k-points): 29 s on 4 vCPUs (AMD EPYC).", "Together these used 6.2 vCPU-minutes."]}}